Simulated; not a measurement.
{"formula": "IrO3", "space_group": "P6_322", "property": "orbital make-up of the electronic states", "method": {"name": "r²SCAN, with Löwdin's projections of the states", "program": "our DFT code", "known_error": "In our tests on 61 crystals, our DFT code and VASP agreed within 0.05 eV on a centre and 1 point on a share nine times in ten, but another choice of orbitals often changes a share by 10 to 60% of itself, and typically moves a centre by 0.1 eV, or by 0.3 for an early metal's d and 0.7 for a metal's p."}, "notes": ["Our DFT code projects the states on free atoms' orbitals, made orthogonal by Löwdin's method, and our own script averages over energy, so counts and shares are approximate.", "A shell's centre is the mean energy of the middle 80% of its filled states, over all its element's atoms, and its marks are the means around their 10% and 90% points. Its count includes its share of the bonds, so a formally empty shell has one too.", "What a shell has below the lowest energy that is counted, as in the 2s bands of N, O and F, is left out, so its count can be short.", "Energies are from the Fermi level, and states are counted down to −12 eV. A shell may have gaps between its marks, so its centre is a mean and needn't be a level. Weight in a distant band can pull a mark far out, and the centre too.", "Densities of states are of both spins, and are converged to about 5%, except beside narrow peaks and in dips. Those at the Fermi level are averaged over about 0.1 eV, so beside a steep edge they take in its tail.", "The rest of the states lies in shells that aren't named, such as most elements' outer s, or in no orbital, as between the atoms. Most metals' empty p shells aren't projected on, so their neighbours' counts and shares take in part of that weight.", "These states are calculated without spin–orbit coupling, which would split Ir 5d."], "structure": {"cell": {"a": 4.719, "c": 4.338}, "sites": [["Ir", "2c", "1/3", "2/3", 0.25], ["O", "6g", 0.3378, 0, 0]], "relaxed_in": "r²SCAN", "starting_structure": "a calculated one from the Alexandria database"}, "values": {"filled_shells": {"Ir 5d": {"electrons_per_atom": 6.2, "centre_eV": -5.34, "lower_mark_eV": -8.6, "upper_mark_eV": -0.9}, "O 2p": {"electrons_per_atom": 4.7, "centre_eV": -4.3, "lower_mark_eV": -8.1, "upper_mark_eV": -1.4}}, "states_at_the_fermi_level_per_eV_per_atom": 0.63, "mean_states_per_eV_per_atom_in_ranges_from_the_fermi_level": {"−1.5 to 0 eV": 0.43, "−0.3 to 0 eV": 0.48, "0 to 0.3 eV": 0.79, "0 to 1.5 eV": 0.5}, "shares_at_the_fermi_level_percent": {"O 2p": 57, "Ir 5d": 41, "the rest": 2}, "states_at_the_fermi_level_per_eV_per_atom_of_its_element": {"Ir 5d": 1.03, "O 2p": 0.48}}, "ground_state": {"method": "r²SCAN", "program": "our DFT code", "energy_above_hull_meV_per_atom": 106, "magnetic_order": "none"}, "notes_on_the_results": {"notes": ["Within 1.5 eV of the Fermi level the density of states, per eV and atom and averaged over about 0.1 eV, is highest (0.97) at +0.50 eV. It stays above half of that from −0.13 to +0.88 eV. Within 1.5 eV of the Fermi level it is lowest (0.000) at the upper end of that range."]}, "run_times": {"this_property": ["Our DFT code, r²SCAN single point with density of states (8 atoms, 648 k-points, 3,840-point k-mesh for the density of states): 20 s on 4 vCPUs (AMD EPYC)."]}}